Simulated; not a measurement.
{"formula": "Ca3WO6", "space_group": "R-3", "property": "point defect", "of": {"defect": "Cl on O's site", "site": ["O", "18f", 0.0275, 0.1852, 0.4039]}, "method": {"name": "HSE06 supercell at one k-point, with the atoms held where r²SCAN left them after a search in PBEsol, and corrected for its size", "program": "VASP 6.6.1, with our DFT code for the band gap and the permittivities, and pydefect 0.10.1 for the correction"}, "notes": ["Charges from +1 to −1 were calculated, in a supercell of 80 atoms whose images lie 11.0 Å apart. There, at one mean-value k-point, away from Γ, VASP relaxed eleven defect structures with PBEsol, and then, with r²SCAN, the best at each charge that the defect held. A relaxation stops, often at its first step in the second functional, once it is predicted to gain under 4 meV more in the first or 8 meV in the second, and that gain is counted. One that runs out of steps may have up to 50 meV left. The size correction (after Kumagai and Oba) uses a static permittivity of 12.3 to 14.2 by axis. Of two sites it is on the one that is lowest at a charge of +1, by 0.81 eV in PBEsol. Its other charges were started only there, and on another site its levels may differ.", "Only the nearest neighbours are listed, so longer bonds may be left out.", "In such a compound of W, HSE06's gap may be too wide as well as too narrow, and the levels' depths err with it.", "The remaining notes are on the crystal's structure and ground state.", "In a wide-gap oxide of Ti, V, Nb, Ta, Mo or W, the gap in r²SCAN is typically 0 to 15% below the measured edge of absorption, by our tests."], "caution": "Some of these results are doubtful; see the notes after them.", "structure": {"cell": {"a": 9.358, "c": 10.968}, "sites": [["Ca", "18f", 0.0415, 0.2697, 0.2057], ["W", "3a", 0, 0, 0], ["W", "3b", 0, 0, 0.5], ["O", "18f", 0.0261, 0.1773, 0.896], ["O", "18f", 0.0275, 0.1852, 0.4039]], "relaxed_in": "r²SCAN", "starting_structure": "a calculated one from the Alexandria database"}, "values": {"host_band_gap_eV": 4.88, "stable_charges": [1, 0], "further_charges_may_be_stable": true, "transition_levels": [{"charges": "+1/0", "above_valence_band_eV": 4.1, "below_conduction_band_eV": 0.77}]}, "ground_state": {"method": "r²SCAN", "program": "our DFT code", "energy_above_hull_meV_per_atom": 0, "magnetic_order": "none"}, "notes_on_the_results": {"notes": ["VASP then ran HSE06 on two of the defect's structures and on the perfect cell, with the atoms held. Those are the states that were stable in r²SCAN or might become so, and the hybrid hasn't tested any other charge. The valence-band top is the perfect cell's highest level, moved by r²SCAN's step from its k-point to the true top, and the gap of 4.9 eV is HSE06's by our DFT code. These values leave out spin–orbit coupling, which narrows the ground state's gap by 0.07 eV.", "As the Fermi level rises through the gap, the defect's charge goes from +1 to 0. (+1/0) lies 4.10 eV above the valence-band top and 0.77 eV below the conduction-band bottom. No negative state was found to be stable in the gap (but no starting structure put a second electron into the first one's distortion).", "Counting from the valence-band top, the study from r²SCAN's energies, in the same gap, has (+1/0) at 3.66 eV. That study's energy at a charge of 0 isn't plain r²SCAN's, whose self-interaction tends to spread a carrier. The trapped electron's energy is taken from its orbital, as calculated in the same structure without that carrier.", "At a charge of +1, it has 3 Ca at 2.56 to 2.73 Å, 1 W at 2.57 Å and 6 O at 2.89 to 3.10 Å, where O had 1 W at 1.93 Å, 3 Ca at 2.29 to 2.44 Å and 5 O at 2.66 to 3.11 Å, and lies 0.5 Å off the site. At a charge of 0, with one unpaired electron and 85% of the atoms' spin on one W, it has 1 W at 2.53 Å, 3 Ca at 2.56 to 2.74 Å and 4 O at 2.90 to 3.05 Å, where O had 1 W at 1.93 Å, 3 Ca at 2.29 to 2.44 Å and 3 O at 2.66 to 2.81 Å, and lies 0.5 Å off the site.", "With self-interaction taken out, the study in r²SCAN traps an electron 1.21 eV from the conduction-band bottom, at a charge of 0. Methods can differ by half an eV or more on such a carrier, even on one structure.", "At a charge of −1 the extra electrons spread widely from each of the search's usual starting structures that settled in PBEsol, whose conduction band lies too low. So four distorted starting structures were relaxed again at a k-point where that band lies 0.10 eV higher. None gave a settled structure with those electrons localised in the gap. A DX centre isn't ruled out."], "on_the_method": {"known_error": "Twenty donors' levels were 0.13 eV from measured ones on average, but the eight deeper than 0.1 eV were 0.3 off and the worst 1.2."}}, "run_times": {"this_property": ["Our DFT code, r²SCAN single point (20 atoms, 54 k-points): 12 s on 4 vCPUs (AMD EPYC).", "Our DFT code, HSE06 single point with band energies (20 atoms, 3×3×3 k-mesh, bands at 2 k-points): 48 s on 16 vCPUs (AMD EPYC).", "Our DFT code, r²SCAN single point with band energies (20 atoms, 81 k-points, bands at 4 k-points): 12 s on 4 vCPUs (AMD EPYC).", "Our DFT code, r²SCAN DFPT Γ-point phonons, permittivity and Born charges with their ground state (20 atoms, 54 k-points, further k-points of its own for the field's response): 42 s on 16 vCPUs (AMD EPYC).", "pydefect, finite-size charge corrections, 18 runs: 2 to 4 s each on 4 vCPUs, summing to 43 s.", "Its runs, timed or not, include those on the perfect crystal, and the semilocal search for the defect's structures."]}}